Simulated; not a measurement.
{"formula": "ZrMn3Zn9", "space_group": "C2/m", "property": "relaxed structure and formation energy", "method": {"name": "r²SCAN", "program": "dft", "known_error": "On magnetic metals in our tests, it missed measured formation enthalpies by 0.08 eV per atom and volumes by 2% on average. Its competing phases and elements may have used any of our builds. Put on one zero, their energies agreed within 0.13 meV per atom in nine of ten, but about one magnetic run in fifty ended in another state."}, "notes": ["A learned potential took the relaxation's first steps, and DFT finished it. No distortion of lower symmetry was looked for, except any that an order of spins or orbitals brings, so the crystal may be unstable against one.", "The hull is built from a list of measured and predicted phases of these elements, in the same method. Most of those were relaxed by a learned potential and then loosely by DFT, which in a few left the potential's cell as it was.", "In our tests the cohesive energies of 22 transition metals missed by 0.4 eV per atom on average, and a compound carries its elements' errors in proportion.", "The states at the Fermi level are averaged over about 0.1 eV.", "A label such as Mn1 counts that element's sites, in the structure's order.", "The formation energy is relative to ω-Zr (lower in r²SCAN than its usual form), antiferromagnetic δ-Mn (lower in r²SCAN than its usual form) and hcp Zn.", "Our list of phases has no other structure of this formula, so none was compared.", "r²SCAN can give a metal moments that are too large, or that the real one lacks, and can choose the wrong order."], "values": {"formation_energy_eV_per_atom": -0.133, "energy_above_hull_meV_per_atom": 42, "cohesive_energy_eV_per_atom": 2.33, "band_gap_eV": 0.0, "states_at_fermi_level_per_eV_per_atom": 0.24, "unenhanced_sommerfeld_coefficient_mJ_per_K2_per_mol_of_atoms": 0.57, "density_g_per_cm3": 7.22, "volume_Å3_per_atom": 14.94, "magnetic_order": "antiferromagnetic", "kind_of_order_is_decided_in_this_method": true, "net_moment_μB_per_formula_unit": 0.0, "dimensions_of_bonding": 3, "is_polar": false, "nearest_neighbours_Å": {"Zn–Zn": 2.52, "Mn–Zn": 2.54, "Zr–Zn": 2.99}, "neighbours": {"Zr": "14 Zn at 2.99 to 3.33 Å and 6 Mn (2 at 3.30 and 4 at 3.32 Å)", "Mn1": "10 Zn (4 at 2.55, 2 at 2.60 and 4 at 2.64 Å) and 2 Zr at 3.30 Å [icosahedron]", "Mn2": "8 Zn at 2.54 to 2.65 Å, 2 Mn at 2.60 Å and 2 Zr at 3.32 Å [icosahedron]", "Zn1": "8 Zn (4 at 2.52 and 4 at 2.68 Å), 2 Mn at 2.60 Å and 2 Zr at 3.33 Å [icosahedron]", "Zn2": "7 Zn at 2.52 to 2.85 Å, 3 Mn (1 at 2.54 and 2 at 2.55 Å) and 2 Zr at 3.19 and 3.20 Å [distorted icosahedron]", "Zn3": "3 Mn (2 at 2.64 and 1 at 2.65 Å), 10 Zn at 2.67 to 3.29 Å and 1 Zr at 2.99 Å"}, "lowest_mixture_of_other_formulas": [{"formula": "MnZn", "space_group": "Pm-3m", "share_of_atoms": 0.462, "formation_energy_eV_per_atom": -0.111, "structure_is_from": "the Materials Project"}, {"formula": "Zr5Zn39", "space_group": "C2/m", "share_of_atoms": 0.356, "formation_energy_eV_per_atom": -0.203, "structure_is_from": "the Materials Project"}, {"formula": "ZrZn4", "space_group": "Fm-3m", "share_of_atoms": 0.182, "formation_energy_eV_per_atom": -0.284, "structure_is_by_analogy": true}], "energy_above_that_mixture_meV_per_atom": 42}, "structure": {"cell": {"a": 5.207, "b": 12.221, "c": 6.606, "beta": 112.49}, "sites": [["Zr", "2a", 0, 0, 0], ["Mn", "2c", 0, 0, 0.5], ["Mn", "4e", 0.25, 0.25, 0], ["Zn", "2d", 0, 0.5, 0.5], ["Zn", "8j", 0.1054, 0.3932, 0.2145], ["Zn", "8j", 0.1659, 0.1731, 0.345]], "relaxed_in": "r²SCAN", "before_relaxation": {"source": "a calculated one from the Alexandria database", "space_group": "C2/m", "cell": {"a": 5.217, "b": 12.344, "c": 6.575, "beta": 111.88}, "sites": [["Zr", "2a", 0, 0, 0], ["Mn", "2c", 0, 0, 0.5], ["Mn", "4e", 0.25, 0.25, 0], ["Zn", "2d", 0, 0.5, 0.5], ["Zn", "8j", 0.1075, 0.3928, 0.2131], ["Zn", "8j", 0.1561, 0.1732, 0.3401]]}}, "run_times": {"relaxation_and_ground_state": ["The learned potential PET-OMat, first guess at the structure, which DFT may not use (13 atoms): 9 s on 4 vCPUs (AMD EPYC).", "r²SCAN single point (13 atoms, 48 k-points, spin-polarised): 28 s on 4 vCPUs (Intel Xeon).", "r²SCAN single point, 16 runs (spin-polarised): from 13 s (13 atoms, 240 k-points, light settings) to 1.7 min (26 atoms, 224 k-points) on 16 vCPUs (Intel Xeon), summing to 12 min.", "r²SCAN relaxation, 3 runs (spin-polarised): from 46 s (13 atoms, 240 k-points, 6 steps) to 87 s (26 atoms, 90 k-points, 6 steps) on 16 vCPUs (Intel Xeon), summing to 3.4 min.", "r²SCAN single point (13 atoms, 240 k-points, spin-polarised, light settings): 44 s on 16 vCPUs (Intel Xeon).", "r²SCAN single point with band energies (26 atoms, 224 k-points, bands at 185 k-points, spin-polarised): 3.3 min on 16 vCPUs (Intel Xeon).", "Together these used 5.2 vCPU-hours."]}}